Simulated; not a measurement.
{"material": "amorphous SiO₂/largely crystalline HfO₂ with an oxide layer of 50% Po and 50% Ta", "family": "dipole layers between amorphous silica and largely crystalline hafnia", "design": {"dopant": "Po", "codopant": "Ta", "share": 50}, "added_cations_1e14_per_cm2": {"Po": 3.63, "Ta": 3.63}, "method": "Learned potentials made this structure. NEP89 quenched the two films, and PET-MAD relaxed them, and then, with every mass set to 25 u, melted the middle of the stack at 5000 K, held it at 3200 K for 4.5 ps, cooled it to 1400 K in 9 ps and then to 100 K, and relaxed it. r²SCAN at 500 eV (PAW, Γ point, dipole correction) then relaxed it for up to 12 steps, towards 0.12 eV/Å. Atoms tagged 0 stayed where the potentials put them, and those tagged 2 moved as one body. The undoped stacks' and crystalline oxides' values were calculated beforehand in the DFT code, with the same PAW files. A threshold shift is the vacuum step of a blank, which is the same stack with a layer of HfO₂, less this stack's.", "check_against_measurements": "This method missed its check: for six elements, differences between mean shifts were 0.32 V off, where 0.25 was allowed and predicting no change gives 0.44. That supports a large change's direction, and not its size. The other quantities are unchecked. No measured shift was compared for Po.", "limits": "There is no silicon channel, gate metal or fixed charge, and the layer was put at the interface by hand. The potentials have no explicit long-range electrostatics. PET-MAD's energies favour large dipoles more than r²SCAN's do, so it probably exaggerates differences between layers. The slab's free faces can set its gap. The melt's height is fixed by an assumed volume for each oxide, which the added thickness mostly repeats.", "note": "This is one small glass. Its step scatters from glass to glass by 0.6 to 1.2 V, depending on the layer, so only the mean of many is a prediction. A state's shares are as the DFT code divides it among the atoms, and another division would give other shares.", "zero_of_the_shifts": "The blank only adds HfO₂ to HfO₂, which should shift nothing, yet its vacuum step lies 0.26 ± 0.05 V from that of the stack with no layer, for an unknown cause. So the zero of these shifts is unsure by about that much, and those from the blank were mostly more negative than the measured ones.", "threshold_shift_of_all_cells_V": {"mean": -0.796, "standard_error": 0.076, "cells": 125, "mean_from_the_stack_with_no_layer": -0.512}, "r2SCAN": {"vacuum_step_hafnia_less_silica_eV": -2.65, "slab_gap_eV": 2.167, "highest_filled_state_shares": {"O": 0.95, "Si": 0.05, "Hf": 0.0, "Po": 0.0, "Ta": 0.0}, "lowest_empty_state_shares": {"O": 0.43, "Si": 0.03, "Hf": 0.02, "Po": 0.49, "Ta": 0.02}, "threshold_shift_V": 1.033, "largest_force_left_eV_per_angstrom": 0.068, "dopants": {"Po": {"effective_coordination_number": 3.44, "oxygen_bond_angstrom": 2.062, "share_of_its_oxygens_on_Si": 0.6, "share_of_its_oxygens_on_Hf": 0.2}, "Ta": {"effective_coordination_number": 5.12, "oxygen_bond_angstrom": 1.955, "share_of_its_oxygens_on_Si": 0.1, "share_of_its_oxygens_on_Hf": 0.67}}, "Si_O_Si_bridges": 41, "oxygens_on_one_Si": 14, "O_O_bonds": 0}, "structure_from_the_learned_potentials": {"cell_angstrom": [10.5, 10.5, 30.0], "elements": "O O O O Si O Si O O O O O Si O O Si Si Si O Si Si O O O Si O Si O O Si O O O Si O O O O O Si Si O O Si O O O O O Si Si O O O O O O Si Si O Si O O O Si Si O O Si O O Si O O Hf Hf O O O O O O O O O Hf Hf O Hf O Hf Hf Hf Hf O O Hf O Hf O O O O O O O O Hf Hf O Hf Hf Hf O O O Hf O O O O O O Hf O Hf O O O O O O Hf Hf O O O Hf O O O O Hf Hf Po Po O O Po O O O O Ta Ta Ta O O O O O O O O O O Ta O Po O", "tags": "10110000110111101011100100001110110111110001000101110100000011100101001011211212112221121211122221221211121222221122222121121111121221211112221211111111111111111111111111", "positions_angstrom": [[4.439, 8.604, 9.953], [8.443, 6.073, 7.991], [4.157, 4.645, 13.99], [6.396, 5.336, 12.845], [9.724, 2.888, 8.472], [2.887, 0.908, 8.177], [4.263, 3.494, 7.145], [10.034, 6.24, 5.981], [0.046, 9.304, 10.57], [2.424, 2.608, 13.088], [4.219, 4.968, 6.478], [10.338, 6.449, 10.304], [3.426, 1.828, 9.423], [2.613, 6.748, 10.544], [2.039, 8.921, 9.172], [7.697, 0.242, 6.002], [1.667, 3.176, 11.752], [8.454, 5.959, 6.358], [5.142, 9.831, 12.163], [8.982, 7.065, 13.736], [1.221, 6.29, 11.174], [3.634, 6.554, 8.34], [2.22, 6.694, 6.175], [0.133, 2.696, 11.903], [1.938, 1.7, 7.09], [7.77, 4.581, 5.768], [6.352, 8.117, 6.262], [4.83, 7.526, 6.118], [7.916, 5.559, 10.51], [5.19, 9.932, 10.514], [8.061, 3.388, 11.892], [3.028, 2.708, 6.389], [8.874, 8.67, 8.956], [9.151, 5.697, 9.429], [8.655, 2.882, 7.285], [9.171, 2.04, 9.779], [4.453, 7.101, 12.815], [0.987, 7.455, 12.329], [2.351, 2.386, 10.522], [9.14, 2.245, 11.395], [7.491, 9.409, 8.645], [9.236, 10.458, 5.559], [0.541, 7.594, 8.076], [2.4, 4.386, 16.938], [6.641, 9.567, 5.53], [3.904, 3.24, 8.737], [10.012, 4.357, 9.107], [6.707, 9.907, 9.972], [6.643, 8.289, 7.845], [3.121, 7.778, 9.381], [7.785, 4.985, 12.037], [0.626, 9.893, 13.114], [7.672, 0.173, 7.636], [3.494, 1.263, 16.854], [0.144, 10.117, 7.843], [0.609, 8.67, 5.675], [5.844, 3.1, 6.974], [0.024, 8.908, 8.924], [0.727, 7.261, 6.476], [7.322, 1.73, 5.45], [0.002, 8.777, 12.065], [10.129, 7.03, 14.879], [1.546, 4.791, 11.704], [1.306, 0.767, 5.918], [0.179, 10.134, 6.213], [5.12, 5.926, 13.718], [0.671, 2.4, 7.891], [8.955, 5.64, 12.964], [3.73, 6.478, 6.742], [7.495, 7.1, 5.716], [4.525, 0.883, 10.146], [7.357, 3.101, 6.356], [2.261, 3.363, 15.704], [6.482, 9.193, 16.39], [7.478, 7.059, 24.122], [1.173, 3.536, 20.393], [5.256, 6.982, 18.89], [8.625, 1.81, 24.55], [9.312, 5.608, 17.315], [8.952, 3.561, 22.737], [7.783, 3.691, 18.809], [10.347, 8.784, 20.884], [3.375, 5.306, 24.547], [0.978, 3.557, 22.544], [0.939, 8.809, 24.502], [1.205, 0.059, 20.403], [9.086, 1.81, 19.012], [8.627, 8.808, 24.55], [6.406, 3.478, 20.415], [6.226, 3.562, 22.537], [3.842, 8.822, 19.234], [3.811, 1.662, 18.895], [1.285, 7.07, 20.411], [7.478, 3.56, 24.123], [3.381, 8.813, 24.546], [6.185, 8.811, 24.491], [4.817, 8.812, 23.017], [8.906, 1.659, 17.053], [10.069, 8.81, 23.028], [3.38, 1.81, 24.546], [1.474, 8.307, 16.702], [3.697, 3.56, 22.729], [3.43, 0.243, 14.389], [3.009, 8.368, 14.842], [5.056, 0.067, 18.968], [3.701, 7.06, 22.737], [2.382, 1.891, 20.346], [4.817, 1.812, 23.016], [7.481, 0.058, 24.123], [0.936, 1.811, 24.505], [10.068, 1.811, 23.029], [2.23, 3.558, 24.127], [6.456, 0.078, 20.405], [7.724, 10.471, 18.596], [8.95, 7.063, 22.732], [6.18, 5.31, 24.494], [2.23, 7.06, 24.127], [6.227, 7.058, 22.535], [0.98, 7.062, 22.543], [4.928, 3.474, 18.988], [3.7, 0.062, 22.73], [2.367, 5.251, 20.571], [9.028, 8.386, 17.056], [2.235, 0.059, 24.128], [7.621, 8.87, 20.627], [6.544, 7.043, 20.47], [5.182, 6.636, 15.272], [10.392, 1.829, 20.877], [5.101, 1.771, 20.88], [0.933, 5.314, 24.495], [5.112, 5.307, 20.892], [8.623, 5.312, 24.546], [4.814, 5.309, 23.019], [3.934, 5.315, 19.233], [6.184, 1.812, 24.49], [5.115, 8.777, 20.872], [10.28, 5.368, 20.758], [3.228, 7.134, 16.466], [7.625, 1.778, 20.475], [8.953, 0.06, 22.737], [0.979, 0.059, 22.547], [6.228, 0.059, 22.537], [9.082, 8.838, 19.199], [10.064, 5.313, 23.022], [10.117, 0.91, 14.075], [3.426, 8.902, 12.894], [1.497, 5.714, 16.614], [0.994, 0.27, 15.757], [6.969, 7.294, 16.438], [3.842, 5.195, 17.069], [2.521, 10.406, 18.806], [3.941, 8.84, 17.159], [7.582, 7.3, 14.514], [10.464, 7.127, 16.744], [2.684, 10.179, 16.094], [7.568, 0.397, 16.497], [10.259, 0.065, 19.01], [2.76, 7.032, 18.774], [10.253, 3.57, 18.969], [2.359, 3.721, 18.432], [8.897, 0.92, 12.29], [9.085, 8.272, 12.665], [7.604, 5.227, 20.697], [6.287, 1.498, 16.02], [8.588, 10.427, 14.909], [2.374, 8.771, 20.688], [8.956, 5.158, 19.179], [0.073, 7.28, 18.829], [3.804, 2.616, 14.57], [8.032, 6.966, 19.062]]}, "structure_after_r2SCAN": {"cell_angstrom": [10.5, 10.5, 30.0], "elements": "O O O O Si O Si O O O O O Si O O Si Si Si O Si Si O O O Si O Si O O Si O O O Si O O O O O Si Si O O Si O O O O O Si Si O O O O O O Si Si O Si O O O Si Si O O Si O O Si O O Hf Hf O O O O O O O O O Hf Hf O Hf O Hf Hf Hf Hf O O Hf O Hf O O O O O O O O Hf Hf O Hf Hf Hf O O O Hf O O O O O O Hf O Hf O O O O O O Hf Hf O O O Hf O O O O Hf Hf Po Po O O Po O O O O Ta Ta Ta O O O O O O O O O O Ta O Po O", "tags": "10110000110111101011100100001110110111110001000101110100000011100101001011211212112221121211122221221211121222221122222121121111121221211112221211111111111111111111111111", "positions_angstrom": [[4.413, 8.563, 10.059], [8.443, 6.073, 7.991], [4.066, 4.488, 13.857], [6.338, 5.137, 12.732], [9.724, 2.888, 8.472], [2.887, 0.908, 8.177], [4.263, 3.494, 7.145], [10.034, 6.24, 5.981], [0.122, 9.261, 10.559], [2.363, 2.471, 12.965], [4.219, 4.968, 6.478], [10.289, 6.434, 10.301], [3.412, 1.823, 9.41], [2.571, 6.755, 10.52], [2.089, 8.947, 9.135], [7.697, 0.242, 6.002], [1.6, 3.112, 11.681], [8.454, 5.959, 6.358], [5.089, 9.789, 12.176], [8.92, 6.906, 13.55], [1.188, 6.224, 11.122], [3.634, 6.554, 8.34], [2.22, 6.694, 6.175], [0.06, 2.676, 11.894], [1.938, 1.7, 7.09], [7.77, 4.581, 5.768], [6.352, 8.117, 6.262], [4.83, 7.526, 6.118], [7.857, 5.465, 10.432], [5.18, 9.934, 10.53], [7.966, 3.232, 11.78], [3.028, 2.708, 6.389], [8.871, 8.692, 9.006], [9.122, 5.673, 9.409], [8.655, 2.882, 7.285], [9.188, 1.98, 9.734], [4.466, 6.916, 12.613], [0.984, 7.361, 12.312], [2.262, 2.353, 10.43], [9.113, 2.147, 11.343], [7.491, 9.409, 8.645], [9.236, 10.458, 5.559], [0.541, 7.594, 8.076], [2.377, 4.166, 16.694], [6.641, 9.567, 5.53], [3.904, 3.24, 8.737], [10.012, 4.357, 9.107], [6.682, 9.91, 9.963], [6.643, 8.289, 7.845], [3.115, 7.775, 9.352], [7.713, 4.821, 11.919], [0.575, 9.753, 13.1], [7.672, 0.173, 7.636], [3.514, 1.069, 16.664], [0.144, 10.117, 7.843], [0.609, 8.67, 5.675], [5.844, 3.1, 6.974], [0.024, 8.908, 8.924], [0.727, 7.261, 6.476], [7.322, 1.73, 5.45], [-0.014, 8.668, 12.016], [10.092, 6.833, 14.661], [1.529, 4.73, 11.634], [1.306, 0.767, 5.918], [0.179, 10.134, 6.213], [5.051, 5.725, 13.558], [0.671, 2.4, 7.891], [8.898, 5.461, 12.834], [3.73, 6.478, 6.742], [7.495, 7.1, 5.716], [4.493, 0.88, 10.177], [7.357, 3.101, 6.356], [2.225, 3.088, 15.525], [6.449, 8.968, 16.224], [7.521, 6.789, 23.84], [1.198, 3.29, 20.115], [5.279, 6.733, 18.592], [8.669, 1.539, 24.268], [9.305, 5.36, 17.052], [8.995, 3.29, 22.455], [7.789, 3.427, 18.536], [10.38, 8.519, 20.607], [3.419, 5.035, 24.266], [1.022, 3.286, 22.262], [0.982, 8.538, 24.221], [1.225, -0.194, 20.124], [9.106, 1.547, 18.746], [8.67, 8.537, 24.268], [6.427, 3.224, 20.133], [6.27, 3.291, 22.256], [3.858, 8.568, 18.973], [3.852, 1.406, 18.647], [1.32, 6.82, 20.14], [7.522, 3.289, 23.842], [3.425, 8.542, 24.265], [6.229, 8.54, 24.21], [4.861, 8.541, 22.735], [8.883, 1.428, 16.789], [10.113, 8.54, 22.746], [3.424, 1.54, 24.264], [1.468, 8.072, 16.426], [3.741, 3.289, 22.447], [3.257, 0.211, 14.24], [3.058, 8.264, 14.594], [5.078, -0.199, 18.713], [3.745, 6.79, 22.455], [2.398, 1.639, 20.065], [4.86, 1.541, 22.735], [7.524, -0.212, 23.842], [0.98, 1.541, 24.223], [10.112, 1.54, 22.747], [2.274, 3.288, 23.845], [6.486, -0.18, 20.138], [7.741, 10.228, 18.354], [8.994, 6.792, 22.45], [6.224, 5.04, 24.212], [2.274, 6.789, 23.846], [6.271, 6.788, 22.254], [1.023, 6.792, 22.261], [4.936, 3.224, 18.715], [3.744, -0.208, 22.448], [2.402, 5.001, 20.34], [9.004, 8.132, 16.823], [2.279, -0.211, 23.847], [7.65, 8.611, 20.359], [6.557, 6.786, 20.189], [5.152, 6.468, 15.092], [10.421, 1.568, 20.593], [5.135, 1.513, 20.6], [0.977, 5.044, 24.214], [5.148, 5.054, 20.6], [8.667, 5.042, 24.265], [4.858, 5.039, 22.737], [3.937, 5.066, 18.96], [6.228, 1.542, 24.209], [5.151, 8.498, 20.593], [10.311, 5.11, 20.464], [3.226, 6.924, 16.174], [7.651, 1.524, 20.212], [8.997, -0.211, 22.456], [1.023, -0.212, 22.266], [6.272, -0.212, 22.255], [9.103, 8.581, 18.938], [10.108, 5.042, 22.741], [10.08, 0.753, 14.014], [3.43, 8.642, 12.61], [1.485, 5.49, 16.341], [0.932, 0.102, 15.71], [6.958, 7.089, 16.234], [3.825, 4.956, 16.801], [2.529, 10.141, 18.532], [3.917, 8.604, 16.916], [7.531, 7.165, 14.329], [10.464, 6.882, 16.503], [2.637, 9.998, 15.903], [7.512, 0.164, 16.277], [10.276, -0.198, 18.74], [2.768, 6.781, 18.524], [10.262, 3.304, 18.694], [2.337, 3.552, 18.208], [8.895, 0.823, 12.24], [9.043, 8.119, 12.493], [7.638, 4.962, 20.432], [6.242, 1.283, 15.81], [8.565, 10.18, 14.724], [2.405, 8.522, 20.431], [8.971, 4.886, 18.912], [0.094, 7.042, 18.563], [3.763, 2.386, 14.387], [8.039, 6.704, 18.798]]}, "run_times": ["melt and quench of 2 cells with the learned potential PET-MAD, 64 runs (170 atoms): 2,126 to 9,686 s each on 4 vCPUs (AMD EPYC, Intel Xeon).", "r²SCAN relaxation, 126 runs (170 atoms): 477 to 2,727 s each on 16 vCPUs (AMD EPYC, Intel Xeon).", "HSE06 single point, 4 runs (170 atoms): 732 to 1,342 s each on 16 vCPUs (AMD EPYC, Intel Xeon)."]}